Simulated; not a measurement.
{"formula": "NaP15", "space_group": "P-1", "property": "relaxed structure and formation energy", "method": {"name": "r²SCAN+rVV10", "program": "dft", "known_error": "On layered crystals in our tests, it missed measured formation enthalpies by 0.08 eV per atom and volumes by 1.9% on average. Its competing phases and elements may have used one too. Put on one zero, their energies agreed within 0.13 meV per atom in nine of ten, but about one magnetic run in fifty ended in another state."}, "notes": ["A learned potential took the relaxation's first steps, and DFT finished it. No distortion of lower symmetry was looked for, except any that an order of spins or orbitals brings, so the crystal may be unstable against one.", "The hull is built from a list of measured and predicted phases of these elements, in the same method. Most of those were relaxed by a learned potential and then loosely by DFT, which in a few left the potential's cell as it was.", "A label such as P1 counts that element's sites, in the structure's order.", "The formation energy is relative to bcc Na and black P (measured enthalpies usually start from red P or else from white P, which lies higher).", "Our list of phases has no other structure of this formula, so none was compared.", "The gap in r²SCAN+rVV10 is typically 20 to 30% too narrow, by our tests."], "structure": {"cell": {"a": 6.965, "b": 9.101, "c": 11.546, "alpha": 92.58, "beta": 100.03, "gamma": 106.96}, "sites": [["Na", "2i", 0.2109, 0.2113, 0.4985], ["P", "2i", 0.0122, 0.3392, 0.9037], ["P", "2i", 0.0221, 0.4446, 0.3361], ["P", "2i", 0.0193, 0.9013, 0.1614], ["P", "2i", 0.1073, 0.9133, 0.3515], ["P", "2i", 0.1054, 0.758, 0.7959], ["P", "2i", 0.2147, 0.5945, 0.2312], ["P", "2i", 0.2582, 0.4796, 0.6703], ["P", "2i", 0.2859, 0.8635, 0.6662], ["P", "2i", 0.3074, 0.9883, 0.0942], ["P", "2i", 0.3119, 0.4533, 0.8631], ["P", "2i", 0.3382, 0.6885, 0.9326], ["P", "2i", 0.3487, 0.8082, 0.3556], ["P", "2i", 0.3765, 0.2377, 0.1354], ["P", "2i", 0.4656, 0.0804, 0.7726], ["P", "2i", 0.4937, 0.7152, 0.6716]], "relaxed_in": "r²SCAN+rVV10", "before_relaxation": {"source": "a calculated one from the Materials Project", "space_group": "P-1", "cell": {"a": 7.122, "b": 9.21, "c": 11.751, "alpha": 92.56, "beta": 98.99, "gamma": 108.29}, "sites": [["Na", "2i", 0.2099, 0.2127, 0.4974], ["P", "2i", 0.0133, 0.3367, 0.8977], ["P", "2i", 0.0139, 0.4433, 0.3334], ["P", "2i", 0.024, 0.9013, 0.1683], ["P", "2i", 0.1096, 0.9124, 0.3534], ["P", "2i", 0.1139, 0.7567, 0.7959], ["P", "2i", 0.2056, 0.5969, 0.2313], ["P", "2i", 0.2579, 0.4835, 0.6691], ["P", "2i", 0.2935, 0.8643, 0.6685], ["P", "2i", 0.3073, 0.9888, 0.1001], ["P", "2i", 0.3084, 0.455, 0.8572], ["P", "2i", 0.3386, 0.6871, 0.9273], ["P", "2i", 0.3408, 0.8076, 0.3542], ["P", "2i", 0.3813, 0.2361, 0.1413], ["P", "2i", 0.4737, 0.0794, 0.7719], ["P", "2i", 0.4926, 0.7183, 0.6704]]}}, "values": {"formation_energy_eV_per_atom": -0.103, "energy_above_hull_meV_per_atom": 0, "cohesive_energy_eV_per_atom": 3.5, "band_gap_eV": 1.53, "gap_is_direct": false, "least_direct_gap_eV": 1.67, "density_g_per_cm3": 2.36, "volume_Å3_per_atom": 21.43, "magnetic_order": "none", "dimensions_of_bonding": 2, "is_polar": false, "nearest_neighbours_Å": {"P–P": 2.16, "Na–P": 2.96}, "neighbours": {"Na": "7 P at 2.96 to 3.50 Å [2 more P at 3.77 to 3.78 Å]", "P1, P3, P6, P9, P10, P13 and P14": "3 P at 2.16 to 2.25 Å", "P2, P8 and P12": "3 P at 2.16 to 2.24 Å and 1 Na at 3.29 to 3.50 Å", "P4": "2 P at 2.16 Å (97° apart) and 2 Na at 2.96 and 3.04 Å", "P5 and P11": "3 P at 2.20 to 2.31 Å", "P7 and P15": "3 P at 2.23 to 2.29 Å and 1 Na at 2.98 to 3.04 Å"}, "lowest_mixture_of_other_formulas": [{"formula": "NaP7", "space_group": "I4_1/acd", "share_of_atoms": 0.5, "formation_energy_eV_per_atom": -0.188, "structure_is_from": "the Materials Project"}, {"formula": "P", "share_of_atoms": 0.5}], "energy_above_that_mixture_meV_per_atom": -9}, "notes_on_the_results": {"notes": ["Through its 7 P, Na shares an edge with 1 Na.", "The strongest bonds, judged by their lengths, form layers, and the shortest contact between those is P–P at 3.30 Å.", "The relaxed crystal is itself among the listed phases, one from the Materials Project, and the Materials Project or the COD lists a sample in its space group.", "No moments survive from a start with parallel spins.", "The band gap is indirect, from a point near k = (0, 0.3, 0.37) to a point near k = (0.49, −0.44, 0.32). The least direct gap lies at a point near k = (−0.45, 0.62, 0.11). Here k is in the reciprocal axes of the conventional cell."]}, "run_times": {"relaxation_and_ground_state": ["The learned potential PET-MAD, first guess at the structure, which DFT may not use (32 atoms): 16 s on 4 vCPUs (AMD EPYC).", "r²SCAN+rVV10 single point (32 atoms, 18 k-points, spin-polarised): 14 s on 16 vCPUs (AMD EPYC).", "r²SCAN+rVV10 relaxation, 2 runs (32 atoms): 25 s (72 k-points, 2 steps) and 27 s (18 k-points, 11 steps) on 16 vCPUs (AMD EPYC).", "r²SCAN+rVV10 single point with band energies, 3 runs (32 atoms, 18 k-points): from 14 s (bands at 30 k-points) to 27 s (bands at 96 k-points) on 16 vCPUs (AMD EPYC), summing to 67 s.", "Together these used 37 vCPU-minutes."]}}